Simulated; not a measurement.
{"formula": "La2Pt4Sb3As", "space_group": "P-4m2", "property": "plasma frequency and Fermi velocity", "method": {"name": "r²SCAN", "program": "The DFT code and BoltzTraP2 26.3.1", "known_error": "In our tests on 28 metals, its plasma frequencies missed the measured ones by 13% in the median and were mostly too high, most of all in the magnets Fe and FeSn, at 1.7 and 2.6 times the measured."}, "notes": ["BoltzTraP2 interpolated the bands from 600 irreducible k-points. The sums over the Fermi surface are at 300 K, without spin–orbit coupling. The plasma frequency is Drude's, unscreened. All electrons are taken to have one mean free path λ, which isn't calculated. Correlations that make electrons heavier are left out."], "structure": {"cell": {"a": 4.68, "c": 10.164}, "sites": [["La", "2g", 0, 0.5, 0.2487], ["Pt", "1a", 0, 0, 0], ["Pt", "1b", 0.5, 0.5, 0], ["Pt", "2g", 0, 0.5, 0.6138], ["Sb", "1c", 0.5, 0.5, 0.5], ["Sb", "2g", 0, 0.5, 0.8706], ["As", "1d", 0, 0, 0.5]], "relaxed_in": "r²SCAN", "starting_structure": "a calculated one from the Alexandria database"}, "values": {"plasma_frequency_eV": 3.77, "rms_fermi_velocity_1e5_m_per_s": 6.54, "resistivity_times_mean_free_path_1e-16_ohm_m2": 24.0, "lowest_plasma_frequency_eV": 2.29, "highest_plasma_frequency_eV": 4.33, "resistivity_times_mean_free_path_along_best_axis_1e-16_ohm_m2": 18.4, "resistivity_times_mean_free_path_along_worst_axis_1e-16_ohm_m2": 60.7}, "ground_state": {"method": "r²SCAN", "program": "dft", "energy_above_hull_meV_per_atom": 54, "magnetic_order": "none"}, "notes_on_the_results": {"notes": ["The plasma frequency is 4.33 eV in the ab plane and 2.29 along c, with a root mean square of 3.77. On their own k-mesh, these sums have 0.28 states per eV and atom at the Fermi level.", "The resistivity times λ is 18.4 × 10⁻¹⁶ Ω m² in the ab plane and 60.7 along c, with a harmonic mean of 24.0."]}, "run_times": {"this_property": ["r²SCAN single point with band energies (10 atoms, 196 k-points, bands at 50 k-points): 53 s on 4 vCPUs (Intel Xeon).", "r²SCAN single point with band energies, 6 runs (10 atoms, 196 k-points): from 21 s (bands at 105 k-points) to 80 s (bands at 600 k-points) on 16 vCPUs, summing to 4.5 min.", "BoltzTraP2, band interpolation and Boltzmann transport, 4 runs (10 atoms, 5 bands): from 2 s (50 irreducible k-points) to 5 s (600 irreducible k-points) on 4 vCPUs (AMD EPYC), summing to 14 s.", "Together these used 76 vCPU-minutes."]}}